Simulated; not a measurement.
{"formula": "BiVO2(SeO3)2", "space_group": "P2_1/c", "property": "formation and cohesive energy", "units": {"formation energy": "eV per atom", "cohesive energy": "eV per atom"}, "notes": ["These energies are for 0 K, without zero-point motion, and without spin–orbit coupling unless their method names it.", "The starting structure is a measured one from the Crystallography Open Database, with 96 atoms in the primitive cell.", "The ground states with a U are in PBE+U (U = 2.4 eV on V).", "A method without structure_from relaxed the crystal itself. Its time sums all of its runs on this crystal, with any search of magnetic orders. A method with structure_from starts from that ground state, whose runs its time leaves out, and so does one with relaxed_again_from, which then relaxes the crystal by its own method. Runs on elements and free atoms, which many crystals share, are mostly left out too. Machines differ, so like runs' times can differ severalfold. K-points are counted before symmetry."], "caution": "Some of these results are doubtful; see the notes after them.", "calculated": {"the local density approximation": [{"method": "LDA", "program": "our DFT code", "notes": ["Its PAW files were made for PBE, and in tests two programs' LDA formation energies typically differed by 0.01 eV per atom, and by 0.02 in oxides."], "values": {"formation energy": -1.613}, "vCPU_hours": 1.8, "longest_run": "Our DFT code, LDA single point with band energies (96 atoms, 12 k-points, bands at 37 k-points): 68 s on 16 vCPUs (AMD EPYC)"}], "GGAs": [{"method": "BLYP", "program": "our DFT code", "caution": "Some of these results are doubtful; see the notes after them.", "values": {"formation energy": -1.345}, "vCPU_hours": 5.5, "longest_run": "Our DFT code, BLYP relaxation (96 atoms, 12 k-points, 33 steps): 5.6 min on 16 vCPUs (AMD EPYC)"}, {"method": "PBE", "program": "our DFT code", "caution": "Some of these results are doubtful; see the notes after them.", "values": {"formation energy": -1.329}, "vCPU_hours": 4.3, "longest_run": "Our DFT code, PBE relaxation (96 atoms, 12 k-points, 12 steps): 2.3 min on 16 vCPUs (Intel Xeon)"}, {"method": "PBEsol", "program": "our DFT code", "values": {"formation energy": -1.396}, "vCPU_hours": 1.8, "longest_run": "Our DFT code, PBEsol single point with band energies (96 atoms, 12 k-points, bands at 45 k-points): 86 s on 16 vCPUs (AMD EPYC)"}, {"method": "PBEsol", "program": "VASP 6.6.1", "values": {"formation energy": -1.395}}, {"method": "revPBE", "program": "our DFT code", "caution": "Some of these results are doubtful; see the notes after them.", "values": {"formation energy": -1.209}, "vCPU_hours": 6.7, "longest_run": "Our DFT code, revPBE relaxation, unconverged (96 atoms, 12 k-points, 40 steps): 9.9 min on 16 vCPUs (Intel Xeon)"}, {"method": "RPBE", "program": "our DFT code", "caution": "Some of these results are doubtful; see the notes after them.", "values": {"formation energy": -1.222}, "vCPU_hours": 6.8, "longest_run": "Our DFT code, RPBE relaxation (96 atoms, 9 k-points, 14 steps): 4.8 min on 16 vCPUs (AMD EPYC)"}], "GGAs with dispersion forces": [{"method": "optB86b-vdW", "program": "VASP 6.6.1", "values": {"formation energy": -1.449}}, {"method": "optB88-vdW", "program": "VASP 6.6.1", "values": {"formation energy": -1.492}}, {"method": "PBE+D3", "program": "our DFT code", "values": {"formation energy": -1.358}, "vCPU_hours": 2.6, "longest_run": "Our DFT code, PBE+D3 single point (96 atoms, 32 k-points): 2.3 min on 16 vCPUs (AMD EPYC)"}, {"method": "rev-vdW-DF2", "program": "VASP 6.6.1", "values": {"formation energy": -1.436}}, {"method": "revPBE+D3", "program": "our DFT code", "values": {"formation energy": -1.259}, "vCPU_hours": 2.4, "longest_run": "Our DFT code, revPBE+D3 relaxation (96 atoms, 9 k-points, 10 steps): 2.6 min on 16 vCPUs (AMD EPYC)"}, {"method": "rVV10", "program": "VASP 6.6.1", "values": {"formation energy": -1.463}}, {"method": "vdW-DF-cx", "program": "VASP 6.6.1", "values": {"formation energy": -1.401}}, {"method": "vdW-DF2", "program": "VASP 6.6.1", "values": {"formation energy": -1.491}}, {"method": "vdW-DF3-opt2", "program": "VASP 6.6.1", "values": {"formation energy": -1.468}}], "meta-GGAs": [{"method": "LAK", "program": "VASP 6.6.1", "values": {"formation energy": -1.473}, "notes_on_the_results": {"notes": ["Its formation energy is from rhombohedral Bi (space group R-3m), bcc V (space group Im-3m, antiferromagnetic in LAK, unlike the real metal), trigonal Se (space group P3_121) and O₂ molecules."]}}, {"method": "MS2", "program": "VASP 6.6.1", "values": {"formation energy": -1.368}}, {"method": "revTPSS", "program": "VASP 6.6.1", "notes": ["In our tests this functional took one or more elements, which it isn't run on, to energies that seem too low by over 0.1 eV per atom. A compound could do the same."], "values": {"formation energy": -1.314}}, {"method": "r²SCAN", "program": "our DFT code", "values": {"formation energy": -1.428, "cohesive energy": 4.32}, "vCPU_hours": 2.8, "longest_run": "Our DFT code, r²SCAN single point with band energies (96 atoms, 12 k-points, bands at 32 k-points): 2.2 min on 16 vCPUs (AMD EPYC)"}, {"method": "r²SCAN", "program": "VASP 6.6.1", "values": {"formation energy": -1.436, "cohesive energy": 4.3}}, {"method": "r²SCAN+D3", "program": "our DFT code", "values": {"formation energy": -1.448}, "vCPU_hours": 2.2, "longest_run": "Our DFT code, r²SCAN+D3 relaxation (96 atoms, 12 k-points, 10 steps): 2.3 min on 16 vCPUs (Intel Xeon)"}, {"method": "r²SCAN+D4", "program": "our DFT code", "values": {"formation energy": -1.472}, "vCPU_hours": 2.5, "longest_run": "Our DFT code, r²SCAN+D4 single point with band energies (96 atoms, 12 k-points, bands at 42 k-points): 2.1 min on 16 vCPUs (AMD EPYC)"}, {"method": "r²SCAN+rVV10", "program": "our DFT code", "values": {"formation energy": -1.479, "cohesive energy": 4.45}, "vCPU_hours": 2.2, "longest_run": "Our DFT code, r²SCAN+rVV10 single point with band energies (96 atoms, 12 k-points, bands at 36 k-points): 93 s on 16 vCPUs (AMD EPYC)"}, {"method": "SCAN", "program": "VASP 6.6.1", "values": {"formation energy": -1.432}, "notes_on_the_results": {"notes": ["Its formation energy is from rhombohedral Bi (space group R-3m), bcc V (space group Im-3m, ferromagnetic in SCAN, unlike the real metal), trigonal Se (space group P3_121) and O₂ molecules."]}}, {"method": "r²SCAN+rVV10, corrected for spin–orbit coupling", "program": "our DFT code", "structure_from": "r²SCAN+rVV10", "spin_orbit_shift_from": {"formation energy": "r²SCAN+rVV10+SOC in our DFT code"}, "values": {"formation energy": -1.432}, "vCPU_hours": 0.93, "longest_run": "Our DFT code, r²SCAN+rVV10+SOC single point with band energies (96 atoms, 9 k-points, bands at 14 k-points): 3.5 min on 16 vCPUs (AMD EPYC)"}, {"method": "r²SCAN, corrected for spin–orbit coupling", "program": "our DFT code", "structure_from": "r²SCAN", "spin_orbit_shift_from": {"formation energy": "r²SCAN+SOC in our DFT code"}, "values": {"formation energy": -1.38}, "vCPU_hours": 0.71, "longest_run": "Our DFT code, r²SCAN+SOC single point with band energies (96 atoms, 9 k-points, bands at 15 k-points): 2.7 min on 16 vCPUs (AMD EPYC)"}], "functionals with a Hubbard U": [{"method": "PBE+U", "program": "our DFT code", "is_fitted_to_such_measurements": true, "notes": ["The reference energies of O₂, F₂, Cl₂ and each metal with a U, and most values of U, were fitted to measured formation enthalpies, which may have included this crystal's."], "caution": "Some of these results are doubtful; see the notes after them.", "values": {"formation energy": -1.578}, "vCPU_hours": 4.0, "longest_run": "Our DFT code, PBE+U single point with band energies (96 atoms, 30 k-points, bands at 45 k-points): 2.2 min on 16 vCPUs (Intel Xeon)"}], "hybrid functionals": [{"method": "B3LYP", "program": "our DFT code", "caution": "Some of these results are doubtful; see the notes after them.", "values": {}, "vCPU_hours": 17, "longest_run": "Our DFT code, B3LYP relaxation (96 atoms, 4 k-points, 15 steps): 15 min on 32 vCPUs (AMD EPYC)"}, {"method": "HSE06", "program": "our DFT code", "caution": "Some of these results are doubtful; see the notes after them.", "values": {"formation energy": -1.309}, "vCPU_hours": 14, "longest_run": "Our DFT code, HSE06 relaxation (96 atoms, 4 k-points, 13 steps): 9.0 min on 32 vCPUs (Intel Xeon)", "notes_on_the_results": {"notes": ["Its formation energy is from rhombohedral Bi (space group R-3m), bcc V (space group Im-3m, ferromagnetic in the lowest state that our search found in HSE06, unlike the real metal; the moments lower it by about 35 meV per atom), trigonal Se (space group P3_121) and O₂ molecules."]}}, {"method": "HSE06+D3", "program": "our DFT code", "values": {"formation energy": -1.323}, "vCPU_hours": 6.7, "longest_run": "Our DFT code, HSE06+D3 relaxation (96 atoms, 4 k-points, 9 steps): 5.7 min on 32 vCPUs (Intel Xeon)", "notes_on_the_results": {"notes": ["Its formation energy is from rhombohedral Bi (space group R-3m), bcc V (space group Im-3m, ferromagnetic in the lowest state that our search found in HSE06+D3, unlike the real metal; the moments lower it by about 35 meV per atom), trigonal Se (space group P3_121) and O₂ molecules."]}}, {"method": "HSEsol", "program": "our DFT code", "values": {"formation energy": -1.377}, "vCPU_hours": 103, "longest_run": "Our DFT code, HSEsol relaxation (96 atoms, 4 k-points, 10 steps): 2.2 h on 32 vCPUs (Intel Xeon)", "notes_on_the_results": {"notes": ["Its formation energy is from rhombohedral Bi (space group R-3m), bcc V (space group Im-3m, ferromagnetic in the lowest state that our search found in HSEsol, unlike the real metal), trigonal Se (space group P3_121) and O₂ molecules."]}}, {"method": "PBE0", "program": "our DFT code", "values": {}, "vCPU_hours": 7.2, "longest_run": "Our DFT code, PBE0 relaxation (96 atoms, 4 k-points, 15 steps): 6.0 min on 32 vCPUs (AMD EPYC)"}, {"method": "r²SCAN0", "program": "our DFT code", "values": {}, "vCPU_hours": 9.1, "longest_run": "Our DFT code, r²SCAN0 relaxation (96 atoms, 4 k-points, 11 steps): 8.1 min on 32 vCPUs (AMD EPYC)"}, {"method": "r²SCANh", "program": "our DFT code", "values": {}, "vCPU_hours": 6.2, "longest_run": "Our DFT code, r²SCANh single point with band energies (96 atoms, 9 k-points, bands at 3 k-points): 4.5 min on 32 vCPUs (AMD EPYC)"}, {"method": "HSE06, corrected for spin–orbit coupling", "program": "our DFT code", "structure_from": "HSE06", "spin_orbit_shift_from": {"formation energy": "r²SCAN+SOC in our DFT code"}, "caution": "Some of these results are doubtful; see the notes after them.", "values": {"formation energy": -1.262}, "vCPU_hours": 26, "longest_run": "Our DFT code, HSE06+SOC single point with band energies (96 atoms, 9 k-points, bands at 2 k-points): 48 min on 32 vCPUs (AMD EPYC)", "notes_on_the_results": {"notes": ["Its formation energy is from rhombohedral Bi (space group R-3m), bcc V (space group Im-3m, ferromagnetic in the lowest state that our search found in HSE06, unlike the real metal; the moments lower it by about 35 meV per atom), trigonal Se (space group P3_121) and O₂ molecules."]}}]}, "without_a_value": [{"methods": ["AM05 in VASP"], "why": "It ran, and gave no value of this that we count. Its report says: Elemental O couldn't be calculated in AM05, so there is no formation energy."}, {"methods": ["BEEF-vdW in VASP", "PBE in VASP"], "why": "It gave no result. It was stopped before it finished."}, {"methods": ["r²SCAN in ABINIT"]}, {"methods": ["r²SCAN-L in VASP"], "why": "Our set-up doesn't run it."}, {"methods": ["OFR2 in VASP"], "why": "Our set-up doesn't run it."}], "notes_on_the_results": {"notes_on_several_methods": [{"methods": ["BLYP", "PBE", "revPBE", "RPBE", "PBE+U", "B3LYP", "HSE06", "HSE06, corrected for spin–orbit coupling"], "note": "Its relaxation moved far from the starting structure, so its bonding may differ from the real crystal's."}]}}